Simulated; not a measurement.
{"formula": "Li4La3Ge4", "space_group": "Immm", "property": "orbital make-up of the electronic states", "method": {"name": "r²SCAN, with Löwdin's projections of the states", "program": "our DFT code", "known_error": "In our tests on 61 crystals, our DFT code and VASP agreed within 0.05 eV on a centre and 1 point on a share nine times in ten, but another choice of orbitals often changes a share by 10 to 60% of itself, and typically moves a centre by 0.1 eV, or by 0.3 for an early metal's d and 0.7 for a metal's p."}, "notes": ["Our DFT code projects the states on free atoms' orbitals, made orthogonal by Löwdin's method, and our own script averages over energy, so counts and shares are approximate.", "A shell's centre is the mean energy of the middle 80% of its filled states, over all its element's atoms, and its marks are the means around their 10% and 90% points. Its count includes its share of the bonds, so a formally empty shell has one too.", "Energies are from the Fermi level, and states are counted down to −12 eV, or −17 for La 5d, Ge 4s and Ge 4p. A shell may have gaps between its marks, so its centre is a mean and needn't be a level. Weight in a distant band can pull a mark far out, and the centre too.", "Densities of states are of both spins, and are converged to about 5%, except beside narrow peaks and in dips. Those at the Fermi level are averaged over about 0.1 eV, so beside a steep edge they take in its tail.", "The rest of the states lies in shells that aren't named, such as most elements' outer s, or in no orbital, as between the atoms. Most metals' empty p shells aren't projected on, so their neighbours' counts and shares take in part of that weight.", "The d shell of La is wide enough to take in part of the neighbours' states, so its weight in the filled states and at the Fermi level can be too high.", "The f shell of La is empty in the free atom, so its count is mixed in from other states, and its weight in the filled states and at the Fermi level depends much on the projection."], "values": {"filled_shells": {"La 5d": {"electrons_per_atom": 2.1, "centre_eV": -1.68, "lower_mark_eV": -6.5, "upper_mark_eV": -0.4}, "La 4f": {"electrons_per_atom": 0.1, "centre_eV": -0.95, "lower_mark_eV": -3.9, "upper_mark_eV": -0.2}, "Ge 4s": {"electrons_per_atom": 1.4, "centre_eV": -7.56, "lower_mark_eV": -9.1, "upper_mark_eV": -5.9}, "Ge 4p": {"electrons_per_atom": 3.3, "centre_eV": -1.37, "lower_mark_eV": -3.3, "upper_mark_eV": -0.4}}, "states_at_the_fermi_level_per_eV_per_atom": 0.28, "mean_states_per_eV_per_atom_in_ranges_from_the_fermi_level": {"−1.5 to 0 eV": 0.76, "−0.3 to 0 eV": 0.4, "0 to 0.3 eV": 0.2, "0 to 1.5 eV": 0.23}, "shares_at_the_fermi_level_percent": {"Ge 4p": 50, "La 5d": 38, "La 4f": 6, "Ge 4s": 1, "the rest": 5}, "states_at_the_fermi_level_per_eV_per_atom_of_its_element": {"La 5d": 0.39, "La 4f": 0.063, "Ge 4s": 0.008, "Ge 4p": 0.38}}, "structure": {"cell": {"a": 4.52, "b": 6.971, "c": 15.028}, "sites": [["Li", "8l", 0, 0.3101, 0.3291], ["La", "2a", 0, 0, 0], ["La", "4j", 0.5, 0, 0.3668], ["Ge", "4h", 0, 0.1802, 0.5], ["Ge", "4i", 0, 0, 0.2129]], "relaxed_in": "r²SCAN", "starting_structure": "a measured one from the Crystallography Open Database"}, "ground_state": {"method": "r²SCAN", "program": "our DFT code", "energy_above_hull_meV_per_atom": 0, "magnetic_order": "none"}, "notes_on_the_results": {"notes": ["Within 1.5 eV of the Fermi level the density of states, per eV and atom and averaged over about 0.1 eV, is highest (1.18) at −0.65 eV. It stays above half of that from −1.43 to −0.28 eV. Within 1.5 eV of the Fermi level it is lowest (0.14) at +0.70 eV."]}, "run_times": {"this_property": ["Our DFT code, r²SCAN single point with density of states (11 atoms, 8×8×8 k-mesh, 15×15×15 k-mesh for the density of states): 39 s on 16 vCPUs (AMD EPYC)."]}}